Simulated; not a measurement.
{"formula": "La3Cu4As4O2", "space_group": "I4/mmm", "property": "electric field gradients and quadrupole couplings", "method": {"name": "r²SCAN", "program": "dft", "known_error": "In our tests on 74 crystals, 83 quadrupole couplings of various elements lay typically 10% from the measured ones, and within 25% four times in five, though small ones can be far off."}, "notes": ["The gradients are for atoms at rest. Vzz is the tensor's principal value of largest size. A coupling is the size of eQVzz/h, for the isotope's tabulated quadrupole moment Q (Stone, IAEA, INDC(NDS)-0833, 2021). A site's number counts its element's sites in the structure's order."], "values": {"sites": {"La1": {"Vzz_1e21_V_per_m2": 2.81, "asymmetry": 0.0, "isotope": "139La", "quadrupole_coupling_size_MHz": 14.0, "highest_NQR_line_MHz": 3.0}, "La2": {"Vzz_1e21_V_per_m2": 7.94, "asymmetry": 0.0, "isotope": "139La", "quadrupole_coupling_size_MHz": 39.5, "highest_NQR_line_MHz": 8.47}, "Cu": {"Vzz_1e21_V_per_m2": -3.98, "asymmetry": 0.47, "Vzz_axis": "at right angles to c", "isotope": "63Cu", "quadrupole_coupling_size_MHz": 21.2, "highest_NQR_line_MHz": 11.0}, "As1": {"Vzz_1e21_V_per_m2": -2.32, "asymmetry": 0.0, "isotope": "75As", "quadrupole_coupling_size_MHz": 17.4, "highest_NQR_line_MHz": 8.71}, "As2": {"Vzz_1e21_V_per_m2": 17.5, "asymmetry": 0.0, "isotope": "75As", "quadrupole_coupling_size_MHz": 131, "highest_NQR_line_MHz": 65.7}, "O": {"Vzz_1e21_V_per_m2": 0.64, "asymmetry": 0.0, "isotope": "17O", "quadrupole_coupling_size_MHz": 0.398, "highest_NQR_line_MHz": 0.119}}}, "structure": {"cell": {"a": 4.107, "c": 27.975}, "sites": [["La", "2a", 0, 0, 0], ["La", "4e", 0, 0, 0.2932], ["Cu", "8g", 0, 0.5, 0.0968], ["As", "4e", 0, 0, 0.1429], ["As", "4e", 0, 0, 0.4537], ["O", "4d", 0, 0.5, 0.25]], "relaxed_in": "r²SCAN", "starting_structure": "a calculated one, made by putting other elements into a structure from the Materials Project or the Crystallography Open Database and relaxing it with the learned potential PET-OMat"}, "ground_state": {"method": "r²SCAN", "program": "dft", "energy_above_hull_meV_per_atom": 0, "magnetic_order": "none"}, "notes_on_the_results": {"notes": ["By Löwdin's projections, Cu's d orbitals hold 9.73 electrons, and dxy + dx²−y² − (dxz + dyz)/2 − dz² is −0.01, with z along the axis of Vzz. These counts move charge from anions to cations, so they compare only between sites with like neighbours, and to about 0.03 electron. A positive imbalance makes Vzz more positive, but uneven p orbitals, which aren't counted, often outweigh it.", "At La1, La2, As1, As2 and O, a coarser mesh of k-points may change the gradient by up to a quarter, or by 0.04 × 10²¹ V/m² where it is small."]}, "run_times": {"this_property": ["r²SCAN single point with electric field gradients (13 atoms, 1,024 k-points): 23 s on 16 vCPUs (AMD EPYC).", "r²SCAN single point with electric field gradients (13 atoms, 400 k-points): 29 s on 4 vCPUs (AMD EPYC).", "r²SCAN single point (13 atoms, 400 k-points): 40 s on 4 vCPUs (AMD EPYC).", "Together these used 11 vCPU-minutes."]}}